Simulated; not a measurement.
{"formula": "La3AgAu", "space_group": "Cmcm", "property": "Mössbauer parameters", "of": {"nucleus": "197Au"}, "method": {"name": "r²SCAN", "program": "dft", "known_error": "Those of linear gold(I) were 11 to 38% too small, and those of square-planar gold(III) up to 1.9 mm/s off, most of all where the measured one is near zero. These runs use the DFT code's usual PAW data, as the ground state did."}, "notes": ["The hyperfine field rests on the calculated magnetic order, leaves out its orbital and dipolar parts, which can be as large, and isn't given as a value. It has hardly been tested at this nucleus, and may be several times off.", "Spin–orbit coupling is left out, which can move the gradients at and beside Au. In our tests it moved some heavy elements' by next to nothing, and Bi's in Bi₂Se₃ by over half.", "The gradients are those of the magnetic state, whose order, uneven filling of the orbitals or slight distortion can give a site a gradient or an asymmetry that the structure's symmetry forbids.", "The line was fitted to shifts from −1.47 to +2.45 mm/s, so one outside that range may be further off.", "The remaining notes are on the crystal's structure and ground state.", "r²SCAN can give a metal moments that are too large, or that the real one lacks, and can choose the wrong order."], "values": {"sites": {"Au": {"isomer_shift_mm_per_s": null, "quadrupole_splitting_mm_per_s": -0.36, "Vzz_1e21_V_per_m2": -3.33, "asymmetry": 0.23, "Vzz_axis": "along b", "contact_hyperfine_field_T": null}}}, "structure": {"cell": {"a": 5.4, "b": 20.344, "c": 5.405}, "sites": [["La", "4c", 0, 0.0679, 0.25], ["La", "4c", 0, 0.2494, 0.25], ["La", "4c", 0, 0.4314, 0.25], ["Ag", "4c", 0, 0.8447, 0.25], ["Au", "4c", 0, 0.6564, 0.25]], "relaxed_in": "r²SCAN", "starting_structure": "a calculated one from the Alexandria database"}, "ground_state": {"method": "r²SCAN", "program": "dft", "energy_above_hull_meV_per_atom": 41, "magnetic_order": "antiferromagnetic"}, "notes_on_the_results": {"notes": ["The parameters are for atoms at rest. Velocities are for the γ ray of 77.3 keV. The splitting has the sign of eQVzz, for the ground level's tabulated quadrupole moment Q of +547 mb (Stone, IAEA, INDC(NDS)-0833, 2021).", "At Au the isomer shift comes out as +6.36 mm/s.", "At Au, a coarser mesh of k-points changes the quadrupole splitting by 0.03 mm/s.", "At Au the calculation gives a contact hyperfine field of size 24.0 T.", "By Löwdin's projections in the DFT code, Au's d orbitals hold 9.58 electrons, and dxy + dx²−y² − (dxz + dyz)/2 − dz² is −0.01, with z along the axis of Vzz. These counts move charge from anions to cations, so they compare only between sites with like neighbours, and to about 0.03 electron. A positive imbalance makes Vzz more positive, but uneven p orbitals, which aren't counted, often outweigh it.", "The isomer shift is against a source in Pt, from the density at the nucleus by a straight line that is fitted to the measured shifts of 12 sites. It misses those by nearly a fifth of their range, so the shift isn't given as a value."]}, "run_times": {"this_property": ["r²SCAN single point with electric field gradients (20 atoms, 324 k-points, spin-polarised): 4.4 min on 16 vCPUs (Intel Xeon).", "r²SCAN single point with electric field gradients on a coarser k-mesh as a check (20 atoms, 160 k-points, spin-polarised): 1.8 min on 16 vCPUs (Intel Xeon).", "r²SCAN single point (20 atoms, 160 k-points, spin-polarised): 2.1 min on 16 vCPUs (AMD EPYC).", "Together these used 2.2 vCPU-hours."]}}